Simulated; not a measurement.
{"formula": "BaAuH2", "space_group": "P2_1/c", "property": "effective masses", "method": {"name": "r²SCAN without spin–orbit coupling or phonons, as the bare bands' conductivity masses, averaged over each edge's carriers at 300 K", "program": "The DFT code and BoltzTraP2 26.3.1", "known_error": "In our tests against HSE06 with spin–orbit coupling, r²SCAN's mean masses were 8% off for the electrons of 12 semiconductors and 13% off for the holes of nine, which were mostly too light."}, "notes": ["A carrier's mass is the harmonic mean over directions.", "The distance to the next band is the least at one k-point, among the states within 0.1 eV of the edge.", "Coordinates of k are in the reciprocal axes of the conventional cell.", "The remaining notes are on the crystal's structure and ground state.", "The gap in r²SCAN is typically 20 to 30% too narrow, by our tests."], "values": {"electron_mass_mₑ": 0.86, "electron_masses_by_direction_mₑ": {"along a": 0.51, "along b": 0.85, "normal to the ab plane": 3.1}, "electron_density_of_states_mass_mₑ": 2.6, "effective_density_of_conduction_states_at_300_K_per_cm3": 1e+20, "conduction_bottom_at": "near k = (0.46, 0.37, −0.28)", "distance_to_the_next_conduction_band_eV": 0.0, "hole_mass_mₑ": 0.62, "hole_masses_by_direction_mₑ": {"at 2° from c": 1.9, "across that direction": 0.47}, "hole_density_of_states_mass_mₑ": 0.72, "effective_density_of_valence_states_at_300_K_per_cm3": 1.5e+19, "valence_top_at": "Γ", "distance_to_the_next_valence_band_eV": 0.51}, "structure": {"cell": {"a": 4.93, "b": 7.187, "c": 8.388, "beta": 91.94}, "sites": [["Ba", "4e", 0.2342, 0.1369, 0.1636], ["Au", "4e", 0.3044, 0.6094, 0.045], ["H", "4e", 0.0749, 0.7332, 0.5996], ["H", "4e", 0.2817, 0.036, 0.8407]], "relaxed_in": "r²SCAN", "starting_structure": "a calculated one from the Alexandria database"}, "ground_state": {"method": "r²SCAN", "program": "dft", "energy_above_hull_meV_per_atom": 15, "magnetic_order": "none"}, "run_times": {"this_property": ["r²SCAN single point with band energies, 6 runs (16 atoms, 32 k-points): from 10 s (bands at 286 k-points) to 26 s (bands at 320 k-points) on 16 vCPUs, summing to 93 s.", "r²SCAN single point with band energies (16 atoms, 32 k-points, bands at 1 k-point): 12 s on 4 vCPUs (Intel Xeon).", "BoltzTraP2, band interpolation and Boltzmann transport (16 atoms, 4 bands, 724 irreducible k-points): 25 s on 4 vCPUs (Intel Xeon).", "Together these used 27 vCPU-minutes."]}}